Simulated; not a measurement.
{"formula": "Mg2Rh3In5", "space_group": "C2/c", "property": "relaxed structure and formation energy", "method": {"name": "r²SCAN", "program": "dft", "known_error": "On alloys and other crystals with few anions or none in our tests, it missed measured formation enthalpies by 0.05 eV per atom and volumes by 1.5% on average. Its competing phases and elements may have used any of our builds. Put on one zero, their energies agreed within 0.13 meV per atom in nine of ten, but about one magnetic run in fifty ended in another state."}, "notes": ["A learned potential took the relaxation's first steps, and DFT finished it. No distortion of lower symmetry was looked for, except any that an order of spins or orbitals brings, so the crystal may be unstable against one.", "The hull is built from a list of measured and predicted phases of these elements, in the same method. Most of those were relaxed by a learned potential and then loosely by DFT, which in a few left the potential's cell as it was.", "In our tests the cohesive energies of 22 transition metals missed by 0.4 eV per atom on average, and a compound carries its elements' errors in proportion.", "The states at the Fermi level are averaged over about 0.1 eV.", "A label such as Rh1 counts that element's sites, in the structure's order.", "The formation energy is relative to hcp Mg, fcc Rh and tetragonal In.", "Our list of phases has no other structure of this formula, so none was compared."], "values": {"formation_energy_eV_per_atom": -0.374, "energy_above_hull_meV_per_atom": 90, "cohesive_energy_eV_per_atom": 3.55, "band_gap_eV": 0.0, "states_at_fermi_level_per_eV_per_atom": 0.28, "unenhanced_sommerfeld_coefficient_mJ_per_K2_per_mol_of_atoms": 0.67, "density_g_per_cm3": 7.86, "volume_Å3_per_atom": 19.67, "magnetic_order": "none", "dimensions_of_bonding": 3, "is_polar": false, "nearest_neighbours_Å": {"Rh–In": 2.6, "Mg–Rh": 2.62}, "neighbours": {"Mg": "3 Rh (1 at 2.62, 1 at 2.82 and 1 at 2.99 Å), 6 In at 3.03 to 3.33 Å and 2 Mg at 3.26 and 3.39 Å", "Rh1": "8 In (2 at 2.64, 2 at 2.74 and 4 at 2.81 Å) and 2 Rh at 2.81 Å", "Rh2": "5 In at 2.60 to 2.92 Å and 3 Mg (1 at 2.62, 1 at 2.82 and 1 at 2.99 Å)", "In1": "4 Rh (2 at 2.75 and 2 at 2.92 Å), 4 In (2 at 2.81 and 2 at 3.10 Å) and 2 Mg at 3.22 Å", "In2": "4 Rh (1 at 2.65, 2 at 2.81 and 1 at 2.90 Å), 3 In (1 at 3.05, 1 at 3.15 and 1 at 3.26 Å) and 3 Mg (1 at 3.11, 1 at 3.16 and 1 at 3.33 Å)", "In3": "3 Rh (1 at 2.60, 1 at 2.64 and 1 at 2.74 Å), 2 Mg at 3.03 and 3.31 Å and 6 In at 3.05 to 3.26 Å"}, "lowest_mixture_of_other_formulas": [{"formula": "MgRhIn", "space_group": "P4_2/mmc", "share_of_atoms": 0.6, "formation_energy_eV_per_atom": -0.513, "structure_is_from": "Alexandria"}, {"formula": "RhIn3", "space_group": "P4_2/mnm", "share_of_atoms": 0.4, "formation_energy_eV_per_atom": -0.392, "structure_is_from": "the Materials Project"}], "energy_above_that_mixture_meV_per_atom": 90}, "structure": {"cell": {"a": 10.789, "b": 13.636, "c": 5.618, "beta": 107.82}, "sites": [["Mg", "8f", 0.1156, 0.2065, 0.0331], ["Rh", "4e", 0, 0.5059, 0.25], ["Rh", "8f", 0.1247, 0.1531, 0.5223], ["In", "4e", 0, 0.9942, 0.25], ["In", "8f", 0.1209, 0.3468, 0.5504], ["In", "8f", 0.2077, 0.4391, 0.1131]], "relaxed_in": "r²SCAN", "before_relaxation": {"source": "a calculated one from the Alexandria database", "space_group": "C2/c", "cell": {"a": 10.859, "b": 13.836, "c": 5.642, "beta": 107.69}, "sites": [["Mg", "8f", 0.1167, 0.2063, 0.035], ["Rh", "4e", 0, 0.5064, 0.25], ["Rh", "8f", 0.1236, 0.1535, 0.5225], ["In", "4e", 0, 0.9942, 0.25], ["In", "8f", 0.119, 0.3465, 0.5486], ["In", "8f", 0.2075, 0.438, 0.1125]]}}, "notes_on_the_results": {"notes": ["No lower state came from starting with parallel spins.", "Its electrons could fill whole bands, but these overlap the next by at least 0.82 eV."]}, "run_times": {"relaxation_and_ground_state": ["The learned potential PET-MAD, first guess at the structure, which DFT may not use (20 atoms): 17 s on 4 vCPUs (AMD EPYC).", "r²SCAN single point (20 atoms, 24 k-points, spin-polarised): 35 s on 4 vCPUs (Intel Xeon).", "r²SCAN single point, 4 runs (20 atoms): from 10 s (96 k-points, light settings) to 33 s (96 k-points, spin-polarised, light settings) on 16 vCPUs (Intel Xeon), summing to 90 s.", "r²SCAN relaxation (20 atoms, 112 k-points, 7 steps): 34 s on 16 vCPUs (Intel Xeon).", "r²SCAN single point with band energies (20 atoms, 105 k-points, bands at 189 k-points): 62 s on 16 vCPUs (Intel Xeon).", "Together these used 53 vCPU-minutes."]}}